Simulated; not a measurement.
{"fragment": "Al(Me-amd)(CH3)2", "formula": "AlC6H15N2", "abbreviations": {"Me-amd": "N,N'-dimethylacetamidinate, C4H9N2"}, "face": "Ni(111)", "about": "Part of a network of reactions for the thermal atomic layer deposition of Ni on itself. The slab was cut from the crystal at rev-vdW-DF2's lattice (a = 3.497 Å), and is 6.1 Å thick, with its lowest 50% of atoms held. It's a magnet in rev-vdW-DF2, with up to 0.7 μB on an atom, and the learned potentials that proposed its structures take no spin. In rev-vdW-DF2's tests of this slab with Cl, CO and an adatom, a finer k-mesh than the energies' moved an energy of adsorption by up to 0.01 eV (0.8%), a wider cell (where the site was the same) by 0.007 eV (0.4%), and more held layers by 0.01 eV (0.6%), where the percentages are of those energies' mean size. r²SCAN+rVV10 makes the clean slab a stronger magnet than rev-vdW-DF2 does (0.81 μB an atom against 0.65), and can stand apart on it: counted from CH₄ and H₂, it puts a C atom 0.48 eV higher, against at most 0.13 on the pure metals without spin.", "method": "Plane-wave PAW DFT. rev-vdW-DF2 made the structures and vibrations, from starts that learned potentials proposed, and r²SCAN+rVV10, optB88-vdW and RPBE are single points on those structures. optB88-vdW is close kin to rev-vdW-DF2, so their agreement shows little, and RPBE has no dispersion, so it binds large fragments too weakly. A star marks what is adsorbed. Each fragment is alone in its cell on a clean face, where a film that grows is crowded and rough. Energies are electronic, with no zero-point energy unless they say so. The slab is Ni64, with its lowest 32 atoms held, in a cell of 0.85 nm² by 25 Å, with a dipole correction. Its k-mesh is 2×2 shifted for structures and 3×3 shifted for energies, which are extrapolated from a Gaussian smearing of 0.2 eV. Each energy had a search for lower electronic states. rev-vdW-DF2's also tested for a magnet, and the other methods have spin only where it found one. Free molecules and solids were relaxed in rev-vdW-DF2 too, in cells and meshes of their own, and each method has one cutoff for them and the slab. Atoms count as bonded within 1.22 times the sum of their covalent radii plus 0.1 Å, and hollows of different stacking aren't told apart. Wavenumbers are with the slab held still, so by the reduced mass the stretch of a bond to one of its atoms is too low, by up to about half where that atom is much the lighter.", "search": "The learned potential PET-MAD relaxed 112 starts, which were made by docking it at random sites. It then tried 96 changes to the lowest. Another learned potential relaxed 144 more starts. DFT relaxed 5 of the proposed structures.", "known_errors": ["Against 9 binding energies of H, O and small molecules on Ru, Rh and Ir, derived from measurements, the mean absolute error was 0.33 eV (29% of the mean size) in rev-vdW-DF2, 0.49 (43%) in r²SCAN+rVV10, 0.33 (29%) in optB88-vdW and 0.29 (25%) in RPBE. In rev-vdW-DF2, all of them were too strong. RPBE's error is mostly that of NH₃ and two alkanes, which it binds too weakly or not at all. In rev-vdW-DF2, 7 differences between them of over 0.2 eV (0.61 on average) were 25% off, and 100% had the right sign. So rev-vdW-DF2 missed our pass mark (0.2 eV and 25%, with differences under 50% off and 85% right in sign). Trends between faces are barely tested. No measured case had a halogen, a precursor or a large ligand, or was on Mo or a compound.", "In all 26 whole reactions that were checked against tabulated enthalpies (of metal halides, carbonyls and RuO₄), all four methods put the way from the gaseous precursor to the film too far uphill, by a mean 1.6 to 1.9 eV a molecule (47% to 57% of the mean size). Their spread doesn't show this error, and how it's shared among the steps is unknown.", "A random 75 early fragments were searched again, about three times as hard and from another seed. In rev-vdW-DF2 that found a state over 0.1 eV lower (3% of a mean formation energy) in 6 of them, by at most 0.8 eV. The larger ones among them had had about 50 to 65 starts on PET-MAD, where later ones have 112."], "first_starts_that_became_something_else_on_PET-MAD": {"Al(Me-amd)(CH3)* + CH3*": 60, "Al(Me-amd)* + 2 CH3*": 2, "Al(Me-amd)(CH2)(CH3)* + H*": 1}, "adsorption_energy_eV": {"reaction": "Al(Me-amd)(CH3)2(g) → Al(Me-amd)(CH3)2*", "rev-vdW-DF2": -1.8, "r²SCAN+rVV10": -2.11, "optB88-vdW": -1.9, "RPBE": 0.36, "range": "2.47 eV, 160% of their mean size (0.31 eV without RPBE)", "signs": "differ, but only by RPBE's"}, "formation_energy_eV": {"reaction": "Al(solid) + 6 CH4(g) + 2 NH3(g) → Al(Me-amd)(CH3)2* + 7.5 H2(g)", "rev-vdW-DF2": 2.79, "r²SCAN+rVV10": 3.15, "optB88-vdW": 2.39, "RPBE": 5.99, "range": "3.60 eV, 101% of their mean size (0.76 eV without RPBE)", "signs": "agree"}, "desorption": {"about": "Whole, by detailed balance with an ideal gas, assuming that every collision sticks with no barrier, on 15 sites a nm². It may react sooner. The adsorbate's atoms vibrate harmonically on a rigid slab, with imaginary modes and those under 50 cm⁻¹ raised to that, which understates the entropy of what is loosely bound.", "°C": [200, 300, 400], "rev-vdW-DF2_zero_point_change_on_adsorbing_eV": 0.04, "free_energy_of_adsorption_at_10_Pa_eV": {"rev-vdW-DF2": [-0.16, 0.18, 0.51], "r²SCAN+rVV10": [-0.47, -0.13, 0.2], "optB88-vdW": [-0.26, 0.07, 0.4]}, "log10_rate_constant_per_s": {"rev-vdW-DF2": [2.2, 5.4, 7.6], "r²SCAN+rVV10": [-1.2, 2.6, 5.2], "optB88-vdW": [1.0, 4.4, 6.8], "range": [3.4, 2.8, 2.4]}, "unbound_at_this_structure_or_too_weakly_bound_for_a_rate_in": ["RPBE"]}, "in_rev-vdW-DF2": {"bonded": "Al to 3 Ni; N to 1 Ni (×2)", "bonds_to_the_slab_Å": {"Al1–Ni(s)": [2.52, 2.55, 2.76], "N14–Ni(s)": [2.03], "N20–Ni(s)": [1.94]}, "own_bonds_Å": {"Al1–C2": 2.0, "Al1–C6": 2.0, "Al1–N14": 2.06, "C10–N14": 1.48, "N14–C15": 1.39, "C15–C16": 1.5, "C15–N20": 1.31, "N20–C21": 1.47}, "bader_charge_e": 0.17, "bader_charges_e": {"Al1": 2.17, "C2": -0.66, "C6": -0.67, "C10": 0.29, "N14": -1.24, "C15": 0.97, "C16": 0.01, "N20": -1.1, "C21": 0.31}, "work_function_eV": {"clean": 5.33, "with_it": 3.98}, "d_band_centre_of_the_bonded_atoms_when_clean_eV": -1.46, "moment_of_the_cell_μB": {"clean": 41.45, "with_it": 40.83}, "largest_move_of_a_slab_atom_Å": 0.21, "wavenumbers_cm-1": "54 59 82 87 104 119 133 145 153 168 172 187 199 202 213 237 272 281 304 357 395 427 515 541 542 552 585 611 631 645 703 796 938 997 1010 1072 1086 1095 1105 1125 1142 1149 1285 1351 1369 1376 1382 1390 1395 1400 1403 1414 1421 1430 1439 1454 1535 2884 2887 2891 2894 2936 2949 2963 2969 2971 2979 2980 2998 3001 3003 3082", "poses_and_their_eV_above_it_on_the_structures_mesh": [["Al to 3 Ni; N to 1 Ni (×2)", 0.0], ["Al to 3 Ni; C to 1 Ni; N to 1 Ni (×2)", 0.02], ["Al to 4 Ni; C to 1 Ni (×2); N to 2 Ni; N to 1 Ni", 0.13], ["Al to 3 Ni; C to 2 Ni; H to 1 Ni; N to 1 Ni (×2); C to 1 Ni", 0.19], ["Al to 3 Ni; C to 2 Ni; H to 1 Ni; N to 2 Ni; C to 1 Ni; N to 1 Ni", 0.29]], "structure_Å": "Al1 0.00 0.00 2.19; C2 -1.69 0.47 3.16; H3 -2.63 0.06 2.76; H4 -1.58 0.13 4.21; H5 -1.78 1.56 3.17; C6 1.58 0.75 3.16; H7 1.60 0.31 4.18; H8 2.57 0.60 2.71; H9 1.43 1.84 3.27; C10 -1.06 -2.67 2.85; H11 -1.13 -2.45 3.93; H12 -1.08 -3.76 2.68; H13 -1.95 -2.24 2.37; N14 0.14 -2.05 2.23; C15 1.36 -2.43 2.77; C16 1.37 -3.09 4.12; H17 2.37 -3.39 4.43; H18 0.73 -3.98 4.10; H19 0.95 -2.41 4.89; N20 2.46 -2.19 2.10; C21 3.75 -2.29 2.80; H22 3.70 -1.86 3.82; H23 4.50 -1.71 2.24; H24 4.10 -3.34 2.85; Ni(s) -1.20 0.26 -0.01; Ni(s) 0.03 -1.91 0.21; Ni(s) 1.28 0.28 0.00; Ni(s) 2.53 -1.91 0.18"}, "run_times": ["a search for a fragment's poses with the learned potential PET-MAD (88 atoms): 1,193 s on 16 vCPUs (AMD EPYC).", "relaxations with a learned potential, and not DFT (88 atoms): 30 s on one shared H100.", "rev-vdW-DF2 relaxation of a slab, 6 runs (64 to 88 atoms): 78 to 1,410 s each on 16 vCPUs (AMD EPYC, Intel Xeon).", "rev-vdW-DF2 single point on a slab, with a search for lower electronic states, 4 runs (64 to 88 atoms): 123 to 1,303 s each on 16 vCPUs (AMD EPYC, Intel Xeon).", "r²SCAN+rVV10 single point on a slab, with a search for lower electronic states, 2 runs (64 to 88 atoms): 851 to 859 s each on 16 vCPUs (AMD EPYC, Intel Xeon).", "optB88-vdW single point on a slab, with a search for lower electronic states, 2 runs (64 to 88 atoms): 246 to 463 s each on 16 vCPUs (AMD EPYC, Intel Xeon).", "RPBE single point on a slab, with a search for lower electronic states, 2 runs (64 to 88 atoms): 187 to 213 s each on 16 vCPUs (AMD EPYC, Intel Xeon).", "rev-vdW-DF2 force constants of an adsorbate by finite differences in the DFT code, 4 runs (88 atoms): 830 to 1,531 s each on 16 vCPUs (AMD EPYC, Intel Xeon)."]}